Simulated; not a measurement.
{"formula": "SrClF", "space_group": "P4/nmm", "property": "relaxed structure and ground state", "method": {"name": "HSEsol", "program": "dft", "in_general": "The crystal is relaxed with density functional theory in a plane-wave PAW code, using HSEsol, a hybrid of PBEsol with a quarter of exact exchange at short range, with spin. DFT starts from a learned potential's guess (PET-MAD or PET-OMat) where that lies near the starting structure, and from the starting structure too where the guess goes far. A few collinear magnetic orders are tried wherever a moment survives, and the relaxation keeps the starting symmetry unless such an order lowers it. All this is at 0 K, for perfectly ordered crystals, without zero-point energy, spin–orbit coupling, a Hubbard U or long-range dispersion forces. Here r²SCAN relaxes each crystal first and searches its magnetic orders. HSEsol then relaxes it again on a coarser k-mesh, and its energy is corrected to the usual mesh by the change that r²SCAN shows between the two. In HSE06, where we tested it, that leaves an error of about 2 meV per atom in an insulator, and up to 20 in a metal. Where both functionals give a crystal no moments and a gap of over 0.15 eV, and r²SCAN shows that the coarser mesh displaces its structure, that is corrected in the same way.", "caveats": ["HSEsol keeps HSE06's screening length, which HSE06's authors chose partly by its agreement with 13 solids' measured band gaps, and this crystal may have been among them."]}, "structure": {"origin_choice": 2, "cell": {"a": 4.079, "c": 6.903}, "sites": [["Sr", "2c", 0.25, 0.25, 0.2003], ["Cl", "2c", 0.25, 0.25, 0.6441], ["F", "2a", 0.75, 0.25, 0]], "relaxed_in": "HSEsol", "starting_structure": "a measured one from the Crystallography Open Database", "before_relaxation": {"space_group": "P4/nmm", "origin_choice": 2, "cell": {"a": 4.126, "c": 6.958}, "sites": [["Sr", "2c", 0.25, 0.25, 0.2015], ["Cl", "2c", 0.25, 0.25, 0.6429], ["F", "2a", 0.75, 0.25, 0]]}}, "values": {"volume_Å3_per_atom": 19.14, "density_g_per_cm3": 4.11, "formation_energy_eV_per_atom": -3.472, "band_gap_eV": 7.17, "least_direct_gap_eV": 7.17, "magnetic_order": "none"}, "measured": ["Measured at an unlisted temperature: a = 4.126 Å and c = 6.958 Å (Sauvage, Acta Crystallographica B, 1974; COD 9013892). The relaxed volume is 3.0% smaller. In the measured cell, the relaxed fractional coordinates put every atom within 0.01 Å of its measured place."], "notes_on_the_results": {"notes": ["Relaxed SrClF: space group P4/nmm, 6 atoms in the primitive cell, 19.14 Å³ per atom, 4.11 g/cm³", "Neighbours: Sr has 4 F at 2.46 Å and 5 Cl (1 at 3.06 and 4 at 3.08 Å) [1 more Cl at 3.84 Å]. Cl has 5 Sr (1 at 3.06 and 4 at 3.08 Å). F has 4 Sr at 2.46 Å. The shortest Sr–Sr distance is 4.00 Å.", "Formation energy: −3.472 eV per atom, from fcc Sr (space group Fm-3m, ferromagnetic in the lowest state that our search found in HSEsol, unlike the real metal), Cl₂ molecules and F₂ molecules.", "Magnetism: no moments.", "r²SCAN had relaxed the crystal to 19.78 Å³ per atom.", "Band gap (HSEsol): 7.17 eV, direct, at Γ. On this structure r²SCAN's gap is 6.49 eV, and direct."]}, "run_times": {"this_calculation": ["r²SCAN single point, 4 runs (6 atoms): from 5 s (72 k-points, spin-polarised) to 7 s (384 k-points) on 4 vCPUs (Intel Xeon), summing to 23 s.", "r²SCAN relaxation (6 atoms, 72 k-points, 5 steps): 7 s on 4 vCPUs (Intel Xeon).", "HSEsol relaxation (6 atoms, 32 k-points, 5 steps): 23 s on 16 vCPUs (Intel Xeon).", "r²SCAN single point with band energies, 2 runs (6 atoms, 72 k-points): 3 s (bands at 3 k-points) and 5 s (bands at 70 k-points) on 4 vCPUs (Intel Xeon).", "HSEsol single point (6 atoms, 75 k-points): 5 s on 16 vCPUs (AMD EPYC).", "Together these used 10 vCPU-minutes."]}}